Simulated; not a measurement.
{"formula": "Ta4Fe3", "space_group": "P6/mmm", "property": "magnetic ground state among collinear orders", "method": {"name": "r²SCAN", "program": "dft", "known_error": "On metals of V to Ni other than oxides and halides in our tests, it told rightly whether a magnet has a net moment or is an antiferromagnet in 82 of 96, made strong magnets' net moments 14% too large on average, and gave moments to 13 of 22 that have no magnetic order. Its competing phases and elements may have used any of our builds. Put on one zero, their energies agreed within 0.13 meV per atom in nine of ten, but about one magnetic run in fifty ended in another state."}, "notes": ["The moments are spins alone, and a site's is that within a sphere whose radius is about 0.4 of its atom's shortest bond.", "A label such as Ta1 counts that element's sites, in the structure's order.", "The values with spin–orbit coupling rest on a further run, with no atom moved and the spins started along c. All the others leave it out.", "The polarisation is averaged over about 0.1 eV.", "Moments that are too large can reverse the polarisation's sign, as they do in iron.", "r²SCAN puts the magnetic metals Cr, Fe and Co too low in energy beside many of their compounds, so one that has been made can seem unstable, most of all where that element is among its competing phases.", "In our tests r²SCAN made most magnetic metals' net moments too large, a few by over half. A weak moment can be several times too large, and even a large one may not be real."], "caution": "Some of these results are doubtful; see the notes after them.", "structure": {"cell": {"a": 4.879, "c": 5.085}, "sites": [["Ta", "2c", "1/3", "2/3", 0], ["Ta", "2e", 0, 0, 0.2481], ["Fe", "3g", 0.5, 0, 0.5]], "relaxed_in": "r²SCAN", "starting_structure": "a calculated one, made by putting other elements into a structure from the Materials Project or the Crystallography Open Database and relaxing it with the learned potential PET-OMat"}, "values": {"magnetic_order": "ferromagnetic", "kind_of_order_is_decided_in_this_method": true, "net_moment_μB_per_formula_unit": 4.82, "magnetisation_T": 0.54, "site_moments_μB": {"Ta1": -0.19, "Ta2": -0.15, "Fe": 2.09}, "spin_polarisation_at_fermi_level_percent": 23, "with_spin_orbit": {"sizes_of_spin_moments_μB": {"Ta": 0.19, "Fe": 2.08}, "net_spin_moment_μB_per_formula_unit": 4.68}, "without_it_on_the_same_k_points": {"sizes_of_spin_moments_μB": {"Ta": 0.19, "Fe": 2.08}, "net_spin_moment_μB_per_formula_unit": 4.67}, "list_of_orders": [{"order": "parallel spins", "energy_meV_per_magnetic_atom": 0}, {"order": "spins opposed in none of the Fe–Fe pairs at 2.44 Å and all at 5.09 Å", "energy_meV_per_magnetic_atom": 12.1}, {"order": "spins opposed in 1/3 of the Fe–Fe pairs at 2.44 Å and all at 5.09 Å", "energy_meV_per_magnetic_atom": 129}, {"order": "spins opposed in 1/3 of the Fe–Fe pairs at 2.44 Å and none at 5.09 Å", "energy_meV_per_magnetic_atom": 132}]}, "ground_state": {"method": "r²SCAN", "program": "dft", "energy_above_hull_meV_per_atom": 17}, "notes_on_the_results": {"notes": ["By their coarse meshes of k-points, the list's energies can be several meV off.", "This is the lowest state found from 14 collinear starts. The list's distances and energies, per Fe, are from rougher runs with fewer k-points, on the structure relaxed from parallel spins. With the two compared states relaxed and with the full k-points, the best other state lies 11.1 meV per Fe higher. The list leaves out further states, from +244 up."]}}